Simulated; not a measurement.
{"material": "Ge/Si₀.₃₁₂₅Ge₀.₅₆₂₅Sn₀.₁₂₅ on Ge(001)", "family": "junctions of silicon, germanium and tin", "design": {"substrate": "Ge", "face": "001", "first": "Ge", "second": "Si0.3125Ge0.5625Sn0.125"}, "junction": "Ge/Si₀.₃₁₂₅Ge₀.₅₆₂₅Sn₀.₁₂₅ on Ge(001)", "substrate": "Ge", "face": "001", "method": "VASP. Each layer is strained to the substrate's lattice and relaxed in r²SCAN+rVV10. Its band edges are HSE06's, plus the shift that spin–orbit coupling gives the valence edge in r²SCAN. A superlattice of the two, relaxed in r²SCAN, lines them up. An alloy's conduction edge is the centre of its lowest unfolded valley. Its valence edge comes from the centre of its cell's three top levels, split again by the standard three-band formula, with its parents' calculated splitting under this strain and the cell's own strength of spin–orbit coupling.", "check_against_measurements": {"summary": "Against 19 measured junctions on (001), the barrier for holes missed by 0.10 eV on average, which passed narrowly. Most were measured by only one laboratory each, 17 have pure silicon as one side, and only three differ in tin, by up to 10%. The four barriers for electrons all join silicon to alloys with at most 35% germanium, so those in germanium-rich or tin alloys are unchecked, as are junctions of germanium with its tin alloys, the (110) face and the gaps.", "properties": {"barrier for holes": {"bar": "met", "least_change_taken_as_resolved": "0.2 eV"}, "barrier for electrons": {"bar": "missed, with only four measured junctions against the six needed, though those were 0.05 eV off on average", "least_change_taken_as_resolved": "0.2 eV"}}}, "limits": "The atoms are at rest and the interfaces abrupt. Each layer is taken as coherent and uniform, whether or not it could be grown so. This method's gaps are mostly too small, by up to about 0.3 eV in cubic III–V compounds, 0.5 in cubic II–VI ones and 0.9 in ZnO, so it can close a narrow gap that is really open. Against the centre of the top levels in cells of 256 atoms, in r²SCAN without spin–orbit coupling, an alloy's valence edge was mostly within 0.04 eV, but up to 0.12 too low in alloys of very unlike anions, whose highest, partly localised level lay up to 0.18 above it. The small cell also mixes the valleys, so the conduction edge can lie 0.3 eV above the cell's lowest level, and is then uncertain by about 0.1.", "definition": "A barrier is the step in energy that a carrier meets in passing from the first layer into the second, as the mean of the superlattice's two interfaces. For electrons it is the second layer's conduction edge less the first's, and for holes the first layer's valence edge less the second's.", "barriers_eV": {"HSE06": {"electrons": 0.015, "holes": 0.057}, "HSE06 with spin–orbit coupling": {"electrons": 0.015, "holes": 0.055}}, "alignment_as_calculated": "of type I, with both carriers in the first layer, though its smaller barrier is near enough to zero for the method's error to change the type", "first_layer": {"material": "Ge", "cell": "four atoms", "unstrained_a_by_Vegards_law_A": 5.65, "mean_strain_in_plane_percent": 0.0, "strain_along_growth_axis_percent": 0.0, "mean_tensile_stress_in_plane_GPa": -0.0, "mean_bond_lengths_A": {"Ge–Ge": 2.447}, "band_gap_eV": {"HSE06": 0.812, "HSE06 with spin–orbit coupling": 0.716}, "HSE06_valleys_above_conduction_edge_eV": {"L": [-0.0, -0.0, 0.0, 0.0], "Γ": [0.09], "Δ": [0.24, 0.24, 0.24], "X": [0.44, 0.44, 0.44]}, "r2SCAN_splitting_of_top_two_valence_bands_eV": 0.0, "structure_before_relaxing": {"cell_A": [[3.995, 0.0, 0.0], [0.0, 3.995, 0.0], [0.0, 0.0, 5.65]], "symbols": ["Ge", "Ge", "Ge", "Ge"], "positions_A": [[0.0, 0.0, 0.706], [1.998, 0.0, 2.119], [1.998, 1.998, 3.531], [0.0, 1.998, 4.944]]}, "structure_after_relaxing": {"cell_A": [[3.995, 0.0, 0.0], [0.0, 3.995, 0.0], [0.0, 0.0, 5.65]], "symbols": ["Ge", "Ge", "Ge", "Ge"], "positions_A": [[0.0, 0.0, 0.706], [1.998, 0.0, 2.119], [1.998, 1.998, 3.531], [0.0, 1.998, 4.944]]}}, "second_layer": {"material": "Si0.3125Ge0.5625Sn0.125", "cell": "one special quasirandom structure of 32 atoms", "unstrained_a_by_Vegards_law_A": 5.692, "mean_strain_in_plane_percent": -0.74, "strain_along_growth_axis_percent": 0.38, "mean_tensile_stress_in_plane_GPa": -1.0, "mean_bond_lengths_A": {"Ge–Ge": 2.45, "Ge–Sn": 2.576, "Si–Ge": 2.408, "Si–Si": 2.388, "Si–Sn": 2.547, "Sn–Sn": 2.707}, "band_gap_eV": {"HSE06": 0.884, "HSE06 with spin–orbit coupling": 0.785}, "HSE06_valleys_above_conduction_edge_eV": {"Δ": [0.0, 0.0, 0.04], "X": [0.05, 0.07, 0.08], "L": [0.07, 0.12, 0.09, 0.1], "Γ": [0.59]}, "splitting_of_top_two_valence_bands_from_its_parents_under_this_strain_eV": 0.063, "small_cells_own_highest_level_above_the_valence_edge_eV": 0.04, "structure_before_relaxing": {"cell_A": [[7.99, 0.0, 0.0], [0.0, 7.99, 0.0], [0.0, 0.0, 11.464]], "symbols": ["Si", "Ge", "Ge", "Ge", "Ge", "Ge", "Si", "Sn", "Ge", "Si", "Ge", "Si", "Ge", "Ge", "Si", "Si", "Ge", "Si", "Ge", "Ge", "Si", "Ge", "Ge", "Ge", "Sn", "Sn", "Ge", "Ge", "Ge", "Sn", "Si", "Si"], "positions_A": [[0.0, 0.0, 0.716], [1.998, 0.0, 2.149], [1.998, 1.998, 3.582], [0.0, 1.998, 5.015], [0.0, 0.0, 6.448], [1.998, 0.0, 7.881], [1.998, 1.998, 9.314], [0.0, 1.998, 10.747], [0.0, 3.995, 0.716], [1.998, 3.995, 2.149], [1.998, 5.993, 3.582], [0.0, 5.993, 5.015], [0.0, 3.995, 6.448], [1.998, 3.995, 7.881], [1.998, 5.993, 9.314], [0.0, 5.993, 10.747], [3.995, 0.0, 0.716], [5.993, 0.0, 2.149], [5.993, 1.998, 3.582], [3.995, 1.998, 5.015], [3.995, 0.0, 6.448], [5.993, 0.0, 7.881], [5.993, 1.998, 9.314], [3.995, 1.998, 10.747], [3.995, 3.995, 0.716], [5.993, 3.995, 2.149], [5.993, 5.993, 3.582], [3.995, 5.993, 5.015], [3.995, 3.995, 6.448], [5.993, 3.995, 7.881], [5.993, 5.993, 9.314], [3.995, 5.993, 10.747]]}, "structure_after_relaxing": {"cell_A": [[7.99, 0.0, 0.0], [0.0, 7.99, 0.0], [0.0, 0.0, 11.428]], "symbols": ["Si", "Ge", "Ge", "Ge", "Ge", "Ge", "Si", "Sn", "Ge", "Si", "Ge", "Si", "Ge", "Ge", "Si", "Si", "Ge", "Si", "Ge", "Ge", "Si", "Ge", "Ge", "Ge", "Sn", "Sn", "Ge", "Ge", "Ge", "Sn", "Si", "Si"], "positions_A": [[-0.015, -0.112, 0.803], [1.976, -0.032, 2.13], [1.975, 1.987, 3.533], [0.028, 1.948, 5.02], [0.029, -0.04, 6.444], [2.022, -0.023, 7.839], [2.06, 1.962, 9.16], [0.05, 1.95, 10.729], [0.117, 4.131, 0.7], [1.932, 4.03, 2.224], [1.967, 6.007, 3.592], [0.032, 6.034, 5.017], [0.086, 4.027, 6.351], [2.012, 4.028, 7.879], [1.995, 6.05, 9.292], [0.036, 6.072, 10.712], [3.998, -0.042, 0.724], [6.006, -0.039, 2.143], [6.004, 1.854, 3.632], [3.96, 1.931, 5.012], [3.969, -0.028, 6.445], [5.973, -0.06, 7.816], [5.924, 1.884, 9.256], [3.935, 1.868, 10.619], [3.889, 4.02, 0.612], [6.059, 4.015, 2.232], [6.015, 6.124, 3.695], [3.955, 6.051, 5.012], [3.915, 4.013, 6.347], [5.988, 4.049, 7.873], [6.014, 6.109, 9.389], [3.977, 6.116, 10.607]]}}, "superlattice_before_relaxing": {"cell_A": [[7.99, 0.0, 0.0], [0.0, 7.99, 0.0], [0.0, 0.0, 34.091]], "symbols": ["Ge", "Ge", "Ge", "Ge", "Ge", "Ge", "Ge", "Ge", "Ge", "Ge", "Ge", "Ge", "Ge", "Ge", "Ge", "Ge", "Ge", "Ge", "Ge", "Ge", "Ge", "Ge", "Ge", "Ge", "Ge", "Ge", "Ge", "Ge", "Ge", "Ge", "Ge", "Ge", "Ge", "Ge", "Ge", "Ge", "Ge", "Ge", "Ge", "Ge", "Ge", "Ge", "Ge", "Ge", "Ge", "Ge", "Ge", "Ge", "Si", "Ge", "Ge", "Ge", "Ge", "Ge", "Si", "Sn", "Ge", "Si", "Ge", "Si", "Ge", "Ge", "Si", "Si", "Ge", "Si", "Ge", "Ge", "Si", "Ge", "Ge", "Ge", "Sn", "Sn", "Ge", "Ge", "Ge", "Sn", "Si", "Si", "Si", "Ge", "Ge", "Ge", "Ge", "Si", "Ge", "Si", "Ge", "Si", "Ge", "Ge", "Sn", "Sn", "Ge", "Ge"], "positions_A": [[7.99, 7.99, 0.706], [1.998, 7.99, 2.119], [1.998, 1.998, 3.531], [7.99, 1.998, 4.944], [7.99, 7.99, 6.356], [1.998, 7.99, 7.769], [1.998, 1.998, 9.181], [7.99, 1.998, 10.594], [7.99, 7.99, 12.006], [1.998, 7.99, 13.419], [1.998, 1.998, 14.831], [7.99, 1.998, 16.244], [7.99, 3.995, 0.706], [1.998, 3.995, 2.119], [1.998, 5.993, 3.531], [7.99, 5.993, 4.944], [7.99, 3.995, 6.356], [1.998, 3.995, 7.769], [1.998, 5.993, 9.181], [7.99, 5.993, 10.594], [7.99, 3.995, 12.006], [1.998, 3.995, 13.419], [1.998, 5.993, 14.831], [7.99, 5.993, 16.244], [3.995, 7.99, 0.706], [5.993, 7.99, 2.119], [5.993, 1.998, 3.531], [3.995, 1.998, 4.944], [3.995, 7.99, 6.356], [5.993, 7.99, 7.769], [5.993, 1.998, 9.181], [3.995, 1.998, 10.594], [3.995, 7.99, 12.006], [5.993, 7.99, 13.419], [5.993, 1.998, 14.831], [3.995, 1.998, 16.244], [3.995, 3.995, 0.706], [5.993, 3.995, 2.119], [5.993, 5.993, 3.531], [3.995, 5.993, 4.944], [3.995, 3.995, 6.356], [5.993, 3.995, 7.769], [5.993, 5.993, 9.181], [3.995, 5.993, 10.594], [3.995, 3.995, 12.006], [5.993, 3.995, 13.419], [5.993, 5.993, 14.831], [3.995, 5.993, 16.244], [7.976, 7.878, 17.753], [1.976, 7.958, 19.08], [1.975, 1.987, 20.483], [0.028, 1.948, 21.97], [0.029, 7.951, 23.394], [2.022, 7.968, 24.789], [2.06, 1.962, 26.11], [0.05, 1.95, 27.679], [0.117, 4.131, 17.65], [1.932, 4.03, 19.174], [1.967, 6.007, 20.542], [0.032, 6.034, 21.967], [0.086, 4.027, 23.301], [2.012, 4.028, 24.829], [1.995, 6.05, 26.242], [0.036, 6.072, 27.662], [3.998, 7.948, 17.674], [6.006, 7.951, 19.093], [6.004, 1.854, 20.582], [3.96, 1.931, 21.962], [3.969, 7.962, 23.395], [5.973, 7.93, 24.766], [5.924, 1.884, 26.206], [3.935, 1.868, 27.569], [3.889, 4.02, 17.562], [6.059, 4.015, 19.182], [6.015, 6.124, 20.645], [3.955, 6.051, 21.962], [3.915, 4.013, 23.297], [5.988, 4.049, 24.823], [6.014, 6.109, 26.339], [3.977, 6.116, 27.557], [7.976, 7.878, 29.181], [1.976, 7.958, 30.508], [1.975, 1.987, 31.91], [0.028, 1.948, 33.398], [0.117, 4.131, 29.077], [1.932, 4.03, 30.601], [1.967, 6.007, 31.969], [0.032, 6.034, 33.394], [3.998, 7.948, 29.101], [6.006, 7.951, 30.52], [6.004, 1.854, 32.009], [3.96, 1.931, 33.389], [3.889, 4.02, 28.99], [6.059, 4.015, 30.61], [6.015, 6.124, 32.073], [3.955, 6.051, 33.389]]}, "superlattice_after_relaxing": {"cell_A": [[7.99, 0.0, 0.0], [0.0, 7.99, 0.0], [0.0, 0.0, 34.091]], "symbols": ["Ge", "Ge", "Ge", "Ge", "Ge", "Ge", "Ge", "Ge", "Ge", "Ge", "Ge", "Ge", "Ge", "Ge", "Ge", "Ge", "Ge", "Ge", "Ge", "Ge", "Ge", "Ge", "Ge", "Ge", "Ge", "Ge", "Ge", "Ge", "Ge", "Ge", "Ge", "Ge", "Ge", "Ge", "Ge", "Ge", "Ge", "Ge", "Ge", "Ge", "Ge", "Ge", "Ge", "Ge", "Ge", "Ge", "Ge", "Ge", "Si", "Ge", "Ge", "Ge", "Ge", "Ge", "Si", "Sn", "Ge", "Si", "Ge", "Si", "Ge", "Ge", "Si", "Si", "Ge", "Si", "Ge", "Ge", "Si", "Ge", "Ge", "Ge", "Sn", "Sn", "Ge", "Ge", "Ge", "Sn", "Si", "Si", "Si", "Ge", "Ge", "Ge", "Ge", "Si", "Ge", "Si", "Ge", "Si", "Ge", "Ge", "Sn", "Sn", "Ge", "Ge"], "positions_A": [[8.02, 7.963, 0.729], [1.995, 7.992, 2.159], [1.986, 2.016, 3.528], [7.984, 2.002, 4.942], [7.989, 7.986, 6.347], [2.0, 7.989, 7.762], [2.004, 2.003, 9.173], [7.989, 2.014, 10.572], [7.979, 7.991, 11.944], [1.971, 7.991, 13.345], [1.98, 1.938, 14.811], [8.009, 1.954, 16.287], [7.972, 4.016, 0.648], [1.987, 3.991, 2.074], [1.999, 5.973, 3.523], [7.984, 5.987, 4.928], [7.985, 3.998, 6.352], [2.003, 3.995, 7.754], [2.005, 5.987, 9.174], [7.989, 5.976, 10.573], [7.998, 3.994, 12.017], [1.994, 3.995, 13.459], [1.976, 6.051, 14.811], [8.009, 6.039, 16.296], [3.958, 8.007, 0.721], [5.988, 7.993, 2.098], [5.997, 1.997, 3.514], [3.995, 2.003, 4.924], [3.993, 7.991, 6.338], [5.988, 7.989, 7.762], [5.988, 2.007, 9.169], [3.999, 2.004, 10.597], [4.01, 7.991, 12.002], [6.026, 7.991, 13.402], [6.022, 1.982, 14.838], [3.992, 1.885, 16.186], [4.003, 3.977, 0.671], [5.994, 3.99, 2.094], [5.985, 5.991, 3.508], [3.996, 5.985, 4.931], [3.998, 3.993, 6.342], [5.986, 3.996, 7.755], [5.986, 5.983, 9.171], [3.999, 5.987, 10.599], [3.994, 3.996, 12.032], [6.003, 3.995, 13.439], [6.025, 6.008, 14.839], [3.991, 6.102, 16.179], [7.959, 7.998, 17.716], [1.966, 7.994, 19.062], [1.977, 1.975, 20.529], [0.031, 1.946, 22.012], [0.03, 7.946, 23.422], [2.028, 7.961, 24.803], [2.065, 1.962, 26.115], [0.053, 1.943, 27.682], [0.111, 3.99, 17.657], [1.909, 3.993, 19.206], [1.939, 6.016, 20.516], [0.037, 6.041, 21.984], [0.091, 4.034, 23.321], [2.017, 4.034, 24.841], [1.997, 6.049, 26.254], [0.038, 6.076, 27.662], [4.039, 7.985, 17.72], [6.033, 7.991, 19.126], [6.003, 1.86, 20.642], [3.958, 1.93, 22.002], [3.968, 7.949, 23.403], [5.967, 7.922, 24.78], [5.917, 1.881, 26.215], [3.93, 1.868, 27.583], [3.884, 3.997, 17.638], [6.073, 3.995, 19.218], [6.041, 6.132, 20.642], [3.951, 6.058, 21.933], [3.914, 4.029, 23.3], [5.985, 4.055, 24.835], [6.01, 6.11, 26.354], [3.974, 6.116, 27.569], [7.985, 7.872, 29.189], [1.974, 7.948, 30.544], [1.962, 2.012, 31.906], [0.009, 1.952, 33.388], [0.116, 4.136, 29.063], [1.92, 4.038, 30.592], [1.963, 5.979, 32.008], [0.004, 6.031, 33.41], [3.986, 7.944, 29.112], [6.003, 7.944, 30.503], [6.012, 1.847, 31.974], [3.973, 1.973, 33.335], [3.889, 4.023, 28.999], [6.069, 4.021, 30.602], [6.01, 6.13, 32.065], [3.974, 6.015, 33.411]]}, "run_times": ["r²SCAN+rVV10 relaxation of a strained layer in VASP, 2 runs (4 to 32 atoms): 76 to 1,840 s each on 16 vCPUs (AMD EPYC, Intel Xeon).", "r²SCAN and HSE06 levels of a strained layer in VASP, 2 runs (4 to 32 atoms): 237 to 1,761 s each on 16 vCPUs (Intel Xeon).", "r²SCAN levels of a strained layer, without and with spin–orbit coupling, in VASP, 2 runs (4 to 32 atoms): 44 to 967 s each on 16 vCPUs (AMD EPYC).", "r²SCAN relaxation of the superlattice in VASP (96 atoms): 2,249 s on 60 vCPUs (Intel Xeon)."]}